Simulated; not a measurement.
{"formula": "GaF3", "space_group": "R-3c", "property": "the gap in a hybrid made for molecules, with unscreened exchange at long range", "method": {"name": "a long-range corrected hybrid, starting from the crystal as relaxed in r²SCAN", "program": "dft", "settings": {"hybrid": "LC-wPBE"}, "run_in": "LC-ωPBE", "as_run": ["The DFT code calculated the crystal as relaxed in r²SCAN, with no atom moved, in LC-ωPBE, which has no exact exchange at short range and 100% at long range, on PBE."], "in_general": "CAM-B3LYP (Yanai et al., 2004) and LC-ωPBE (Vydrov and Scuseria, 2006) lack a crystal's screening. Spin–orbit coupling and zero-point motion are left out. Allowing for those, in our tests CAM-B3LYP's gaps were 1 to 3 eV too wide in semiconductors and main-group oxides, and LC-ωPBE's 4 to 5, reaching 5 and 7 with partly filled d shells. CAM-B3LYP was within about 1 eV in alkali halides and alkaline-earth fluorides. The DFT code gives the levels and the moments. Our own scripts find the band edges, taking levels between the k-mesh's points from a like hybrid of shorter range."}, "notes": ["The DFT code calculated the crystal as relaxed in r²SCAN, with no atom moved, in LC-ωPBE, which has no exact exchange at short range and 100% at long range, on PBE."], "structure": {"cell": {"a": 4.937, "c": 13.103}, "sites": [["Ga", "6b", 0, 0, 0], ["F", "18e", 0.3807, 0, 0.25]], "relaxed_in": "r²SCAN", "starting_structure": "a measured one from the Crystallography Open Database"}, "values": {"band_gap_by_LC-ωPBE_in_eV": 13.58}, "notes_on_the_results": {"notes": ["Band gap (LC-ωPBE): 13.58 eV, indirect, from the zone-boundary point k = (0, 0.5, 1) to Γ. The least direct gap is 13.63 eV, at Γ. r²SCAN's own gap is 6.22 eV, from a point near k = (0.11, 0.11, 0) to Γ, and its least direct gap is 6.24 eV. Here k is in the reciprocal axes of the conventional cell."]}, "run_times": {"this_calculation": ["LC-ωPBE single point (8 atoms, 4×4×4 k-mesh): 5 s on 16 vCPUs (AMD EPYC).", "The DFT code, double-range-separated hybrid single point with band energies (8 atoms, 4×4×4 k-mesh, bands at 2 k-points): 8 s on 16 vCPUs (AMD EPYC).", "Together these used 3.5 vCPU-minutes."]}}